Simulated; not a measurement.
{"formula": "CaAu6Bi2", "space_group": "P3m1", "property": "plasma frequency and Fermi velocity", "method": {"name": "r²SCAN", "program": "The DFT code and BoltzTraP2 26.3.1", "known_error": "In our tests on 28 metals, its plasma frequencies missed the measured ones by 13% in the median and were mostly too high, most of all in the magnets Fe and FeSn, at 1.7 and 2.6 times the measured."}, "notes": ["BoltzTraP2 interpolated the bands from 449 irreducible k-points. The sums over the Fermi surface are at 300 K, without spin–orbit coupling. The plasma frequency is Drude's, unscreened. All electrons are taken to have one mean free path λ, which isn't calculated. Correlations that make electrons heavier are left out."], "structure": {"cell": {"a": 5.653, "c": 13.922}, "sites": [["Ca", "1a", 0, 0, 0], ["Ca", "1b", "1/3", "2/3", 0.3296], ["Au", "1a", 0, 0, 0.3724], ["Au", "1b", "1/3", "2/3", 0.7087], ["Au", "1c", "2/3", "1/3", 0.0416], ["Au", "3d", 0.1678, 0.8322, 0.5381], ["Au", "3d", 0.5, 0.5, 0.8766], ["Au", "3d", 0.8333, 0.1667, 0.2088], ["Bi", "1a", 0, 0, 0.7428], ["Bi", "1b", "1/3", "2/3", 0.0831], ["Bi", "1c", "2/3", "1/3", 0.4266], ["Bi", "1c", "2/3", "1/3", 0.6692]], "relaxed_in": "r²SCAN", "starting_structure": "a calculated one from the Materials Project"}, "values": {"plasma_frequency_eV": 2.27, "rms_fermi_velocity_1e5_m_per_s": 3.72, "resistivity_times_mean_free_path_1e-16_ohm_m2": 38.4, "lowest_plasma_frequency_eV": 1.75, "highest_plasma_frequency_eV": 2.48, "resistivity_times_mean_free_path_along_best_axis_1e-16_ohm_m2": 32.8, "resistivity_times_mean_free_path_along_worst_axis_1e-16_ohm_m2": 58.2}, "ground_state": {"method": "r²SCAN", "program": "dft", "energy_above_hull_meV_per_atom": 28, "magnetic_order": "none"}, "notes_on_the_results": {"notes": ["The plasma frequency is 2.48 eV in the ab plane and 1.75 along c, with a root mean square of 2.27. On their own k-mesh, these sums have 0.30 states per eV and atom at the Fermi level.", "The resistivity times λ is 32.8 × 10⁻¹⁶ Ω m² in the ab plane and 58.2 along c, with a harmonic mean of 38.4."]}, "run_times": {"this_property": ["r²SCAN single point with band energies, 7 runs (18 atoms, 144 k-points): from 25 s (bands at 31 k-points) to 4.4 min (bands at 449 k-points) on 16 vCPUs, summing to 17 min.", "BoltzTraP2, band interpolation and Boltzmann transport, 4 runs (18 atoms): from 2 s (5 bands, 31 irreducible k-points) to 4 s (6 bands, 449 irreducible k-points) on 4 vCPUs (AMD EPYC), summing to 11 s.", "Together these used 4.4 vCPU-hours."]}}